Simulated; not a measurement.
{"material": "amorphous SiO₂/largely crystalline HfO₂ with an oxide layer of Y, at 3.6×10¹⁴ cations/cm²", "family": "thinner and thicker dipole layers between amorphous silica and largely crystalline hafnia", "design": {"dopant": "Y", "codopant": null, "share": 50, "cations": 4}, "added_cations_1e14_per_cm2": {"Y": 3.63}, "method": "Learned potentials made this structure. NEP89 quenched the two films, and PET-MAD relaxed them, and then, with every mass set to 25 u, melted the middle of the stack at 5000 K, held it at 3200 K for 4.5 ps, cooled it to 1400 K in 9 ps and then to 100 K, and relaxed it. r²SCAN at 500 eV (PAW, Γ point, dipole correction) then relaxed it for up to 12 steps, towards 0.12 eV/Å. Atoms tagged 0 stayed where the potentials put them, and those tagged 2 moved as one body. The undoped stacks' and crystalline oxides' values were calculated beforehand in the DFT code, with the same PAW files. A threshold shift is the vacuum step of a blank, which is the same stack with a layer of HfO₂, less this stack's. The blank's layer has as many cations as this one. What HSE06 adds to the blank is taken from a blank with eight. No cell was tested for whether bonds still join the silica to the hafnia.", "check_against_measurements": "At this dose the method failed its check. With La, Al and Y, mean shifts from the blank were 0.165 V off, where predicting no shift gives 0.166, though the three came out in the measured order. From the stack with no layer, which wasn't the check's zero, they were 0.05 V off. The measured values were interpolated or scaled from other doses, and the other elements and quantities are unchecked at this one. Measured with Y alone, in other stacks: −0.14 V for 0.1 nm of its oxide, and −0.22 V for 0.7 nm (Zheng et al., IEEE Transactions on Electron Devices, 2022).", "limits": "There is no silicon channel, gate metal or fixed charge, and the layer was put at the interface by hand. The potentials have no explicit long-range electrostatics. PET-MAD's energies favour large dipoles more than r²SCAN's do, so it probably exaggerates differences between layers. The slab's free faces can set its gap. The melt's height is fixed by an assumed volume for each oxide, which the added thickness mostly repeats.", "note": "This is one small glass. Its step scatters from glass to glass by 0.6 to 1.2 V, depending on the layer, so only the mean of many is a prediction. A state's shares are as the DFT code divides it among the atoms, and another division would give other shares.", "zero_of_the_shifts": "The blank only adds HfO₂ to HfO₂, which should shift nothing, yet its vacuum step lies 0.21 ± 0.05 V from that of the stack with no layer, for an unknown cause. So the zero of these shifts is unsure by about that much, and those from the blank were mostly more negative than the measured ones. This layer's mean shift is negative from the blank and positive from the stack with no layer, so the calculation doesn't show which way it moves a threshold.", "threshold_shift_of_all_cells_V": {"mean": -0.165, "standard_error": 0.071, "cells": 128, "mean_from_the_stack_with_no_layer": 0.048}, "r2SCAN": {"vacuum_step_hafnia_less_silica_eV": -1.829, "slab_gap_eV": 4.342, "highest_filled_state_shares": {"O": 0.94, "Si": 0.02, "Hf": 0.04, "Y": 0.0}, "lowest_empty_state_shares": {"O": 0.39, "Si": 0.0, "Hf": 0.61, "Y": 0.0}, "threshold_shift_V": 0.418, "largest_force_left_eV_per_angstrom": 0.075, "dopants": {"Y": {"effective_coordination_number": 4.85, "oxygen_bond_angstrom": 2.244, "share_of_its_oxygens_on_Si": 0.53, "share_of_its_oxygens_on_Hf": 0.65}}, "Si_O_Si_bridges": 40, "oxygens_on_one_Si": 16, "O_O_bonds": 0}, "structure_from_the_learned_potentials": {"cell_angstrom": [10.5, 10.5, 28.0], "elements": "O Si O Si O O Si Si O Si O Si O O O O Si O O O O Si Si O O O Si O O O O O Si O O O O Si O O O O Si O O Si Si Si O O O Si O O Si O O O O O O Si Si O O O O O Si Si Si Si O Hf O O Hf O O O Hf Hf O O O Hf O Hf O Hf O O Hf O O O O Hf O O O O O Hf Hf O O Hf Hf O O Hf Hf O Hf O O Hf O O O O O O O O Hf O Hf O Hf O O O O O O Hf O O O Hf Hf Hf O Y Y Y Y O O O O O", "tags": "0011100001111100010101111001100101010111011010111111001101100000000000111122222221121211112122221211111121212222222221211112222111221212111121111111111111", "positions_angstrom": [[10.264, 2.8, 5.54], [2.263, 7.018, 7.085], [5.444, 8.004, 14.289], [6.339, 0.124, 12.647], [3.758, 8.44, 10.859], [3.798, 2.827, 8.33], [10.419, 5.594, 7.58], [8.931, 3.667, 6.049], [3.517, 6.931, 6.082], [6.839, 7.789, 13.511], [5.816, 2.146, 9.846], [4.171, 2.465, 9.858], [7.371, 4.463, 11.783], [6.222, 10.302, 11.058], [2.628, 7.058, 8.665], [5.298, 7.05, 7.905], [6.586, 6.3, 8.498], [0.125, 6.452, 14.956], [7.691, 7.498, 8.563], [8.718, 6.484, 10.684], [1.378, 5.684, 6.901], [9.181, 7.123, 15.234], [5.371, 4.646, 15.245], [0.976, 4.382, 11.127], [0.59, 10.366, 11.206], [4.754, 1.205, 6.388], [3.985, 2.627, 6.725], [9.572, 2.629, 10.22], [10.2, 0.497, 13.68], [5.816, 10.239, 8.359], [1.142, 0.468, 6.17], [6.397, 4.743, 14.092], [9.658, 3.0, 8.61], [2.759, 7.704, 14.612], [2.437, 2.69, 6.177], [1.098, 2.116, 12.114], [10.167, 6.987, 8.357], [7.253, 5.926, 11.2], [3.516, 3.44, 10.974], [7.306, 9.409, 13.273], [7.506, 3.908, 5.263], [1.232, 8.001, 10.544], [5.494, 0.502, 9.793], [3.308, 9.922, 7.48], [8.862, 8.705, 15.452], [5.055, 7.336, 6.318], [0.5, 9.348, 9.994], [9.039, 7.466, 9.425], [6.256, 5.737, 9.942], [9.565, 3.454, 12.815], [9.43, 8.961, 9.853], [2.512, 4.614, 11.601], [1.452, 8.335, 6.576], [1.031, 9.946, 8.577], [2.724, 7.403, 10.226], [3.881, 0.835, 10.084], [5.306, 8.948, 6.094], [2.998, 6.008, 10.989], [6.546, 7.099, 12.082], [5.923, 6.235, 5.453], [10.247, 4.506, 8.762], [1.723, 9.815, 7.155], [6.281, 4.722, 6.024], [6.855, 5.044, 7.513], [4.933, 3.802, 6.096], [8.547, 2.899, 7.432], [9.44, 5.187, 6.359], [0.447, 2.175, 8.025], [0.943, 2.064, 6.456], [4.836, 10.209, 7.053], [0.873, 0.584, 12.607], [10.484, 3.161, 11.523], [4.092, 5.546, 15.61], [9.52, 0.713, 18.625], [0.693, 6.086, 22.674], [0.688, 8.528, 22.736], [9.443, 2.14, 22.313], [2.439, 6.135, 20.715], [4.189, 6.085, 22.672], [2.44, 0.888, 20.731], [2.439, 7.381, 22.304], [4.005, 3.902, 17.342], [8.942, 10.454, 16.967], [9.439, 8.86, 20.922], [3.032, 0.35, 16.488], [5.942, 2.14, 22.313], [2.7, 2.757, 18.249], [7.701, 3.357, 13.361], [7.677, 10.03, 19.105], [2.125, 6.661, 18.655], [5.937, 6.139, 20.714], [5.507, 2.614, 17.899], [0.692, 4.722, 21.197], [2.44, 3.606, 20.916], [7.691, 8.528, 22.737], [0.69, 3.284, 22.732], [0.449, 1.788, 17.753], [9.44, 7.384, 22.306], [8.064, 6.847, 14.067], [3.27, 7.996, 17.933], [4.278, 5.213, 18.896], [7.923, 2.023, 18.529], [0.665, 4.859, 19.098], [9.415, 6.061, 18.546], [4.19, 9.974, 21.213], [2.108, 5.407, 17.051], [9.443, 6.136, 20.718], [2.124, 5.873, 14.879], [7.691, 9.976, 21.216], [5.942, 3.61, 20.918], [7.692, 0.842, 22.69], [2.441, 2.138, 22.314], [0.69, 9.974, 21.214], [9.444, 3.606, 20.914], [7.694, 4.722, 21.195], [0.694, 0.841, 22.69], [4.188, 8.526, 22.734], [7.628, 3.441, 17.216], [4.192, 0.84, 22.689], [2.261, 0.129, 13.325], [4.705, 3.142, 15.416], [7.818, 7.399, 18.958], [2.567, 4.792, 13.223], [5.941, 8.864, 20.926], [7.694, 3.285, 22.728], [5.941, 0.892, 20.731], [5.94, 7.382, 22.304], [0.776, 10.18, 19.107], [6.043, 0.799, 18.542], [6.213, 10.146, 16.87], [4.19, 4.722, 21.197], [2.439, 8.861, 20.922], [7.597, 4.83, 18.974], [9.441, 0.887, 20.732], [0.348, 7.414, 18.436], [7.688, 6.088, 22.668], [1.906, 3.329, 15.633], [0.884, 3.663, 17.33], [5.986, 7.623, 17.196], [4.213, 0.019, 19.037], [4.19, 3.283, 22.73], [7.743, 8.726, 17.356], [2.389, 0.718, 18.388], [6.145, 6.22, 18.572], [9.476, 4.305, 17.211], [4.328, 8.724, 16.248], [3.646, 8.886, 12.919], [8.529, 0.326, 14.829], [3.107, 1.681, 14.74], [7.934, 2.639, 15.406], [4.915, 0.184, 13.41], [8.612, 6.711, 16.727], [6.113, 4.85, 16.781], [7.218, 1.434, 13.027]]}, "structure_after_r2SCAN": {"cell_angstrom": [10.5, 10.5, 28.0], "elements": "O Si O Si O O Si Si O Si O Si O O O O Si O O O O Si Si O O O Si O O O O O Si O O O O Si O O O O Si O O Si Si Si O O O Si O O Si O O O O O O Si Si O O O O O Si Si Si Si O Hf O O Hf O O O Hf Hf O O O Hf O Hf O Hf O O Hf O O O O Hf O O O O O Hf Hf O O Hf Hf O O Hf Hf O Hf O O Hf O O O O O O O O Hf O Hf O Hf O O O O O O Hf O O O Hf Hf Hf O Y Y Y Y O O O O O", "tags": "0011100001111100010101111001100101010111011010111111001101100000000000111122222221121211112122221211111121212222222221211112222111221212111121111111111111", "positions_angstrom": [[10.264, 2.8, 5.54], [2.263, 7.018, 7.085], [5.986, 7.901, 14.334], [6.717, 0.004, 12.528], [3.928, 8.484, 10.678], [3.798, 2.827, 8.33], [10.419, 5.594, 7.58], [8.931, 3.667, 6.049], [3.517, 6.931, 6.082], [7.26, 7.656, 13.398], [5.936, 2.14, 9.744], [4.306, 2.495, 9.822], [7.444, 4.278, 11.698], [6.368, 10.258, 10.968], [2.628, 7.058, 8.665], [5.298, 7.05, 7.905], [6.586, 6.3, 8.498], [0.575, 6.441, 14.722], [7.691, 7.498, 8.563], [8.755, 6.362, 10.618], [1.378, 5.684, 6.901], [9.568, 6.932, 14.976], [5.821, 4.5, 15.144], [1.208, 4.349, 10.99], [0.589, 10.368, 11.217], [4.754, 1.205, 6.388], [3.985, 2.627, 6.725], [9.684, 2.612, 10.226], [10.68, 0.502, 13.773], [5.816, 10.239, 8.359], [1.142, 0.468, 6.17], [7.015, 4.708, 14.172], [9.658, 3.0, 8.61], [3.245, 7.657, 14.461], [2.437, 2.69, 6.177], [1.351, 2.081, 11.983], [10.167, 6.987, 8.357], [7.317, 5.765, 11.152], [3.772, 3.537, 10.931], [7.695, 9.257, 13.019], [7.506, 3.908, 5.263], [1.351, 8.053, 10.575], [5.574, 0.509, 9.776], [3.308, 9.922, 7.48], [9.049, 8.46, 15.227], [5.055, 7.336, 6.318], [0.535, 9.339, 10.008], [9.042, 7.432, 9.426], [6.269, 5.678, 9.925], [9.87, 3.501, 12.748], [9.473, 8.896, 9.915], [2.704, 4.638, 11.548], [1.452, 8.335, 6.576], [1.031, 9.946, 8.577], [2.817, 7.449, 10.194], [3.993, 0.886, 10.14], [5.306, 8.948, 6.094], [3.118, 6.117, 11.068], [6.647, 6.939, 12.076], [5.923, 6.235, 5.453], [10.247, 4.506, 8.762], [1.723, 9.815, 7.155], [6.281, 4.722, 6.024], [6.855, 5.044, 7.513], [4.933, 3.802, 6.096], [8.547, 2.899, 7.432], [9.44, 5.187, 6.359], [0.447, 2.175, 8.025], [0.943, 2.064, 6.456], [4.836, 10.209, 7.053], [1.188, 0.557, 12.532], [10.728, 3.131, 11.425], [4.514, 5.373, 15.419], [9.977, 0.354, 18.457], [1.126, 5.678, 22.503], [1.121, 8.12, 22.564], [9.876, 1.732, 22.141], [2.872, 5.727, 20.544], [4.622, 5.677, 22.501], [2.873, 0.48, 20.56], [2.872, 6.973, 22.133], [4.398, 3.448, 17.12], [9.439, 10.077, 16.811], [9.872, 8.452, 20.751], [3.556, 0.05, 16.35], [6.375, 1.732, 22.142], [3.167, 2.39, 18.244], [8.036, 3.232, 13.256], [8.114, 9.658, 18.934], [2.581, 6.265, 18.48], [6.37, 5.731, 20.543], [5.934, 2.218, 17.642], [1.125, 4.315, 21.026], [2.873, 3.198, 20.744], [8.124, 8.12, 22.566], [1.124, 2.877, 22.56], [0.896, 1.44, 17.593], [9.873, 6.976, 22.134], [8.565, 6.693, 13.699], [3.638, 7.642, 17.743], [4.625, 4.849, 18.682], [8.354, 1.658, 18.333], [1.114, 4.443, 18.928], [9.841, 5.72, 18.338], [4.623, 9.567, 21.042], [2.367, 5.162, 16.779], [9.876, 5.728, 20.547], [2.546, 5.87, 14.774], [8.124, 9.568, 21.044], [6.375, 3.203, 20.747], [8.124, 0.435, 22.519], [2.874, 1.73, 22.142], [1.123, 9.567, 21.043], [9.877, 3.198, 20.742], [8.127, 4.314, 21.023], [1.127, 0.433, 22.519], [4.621, 8.118, 22.562], [8.031, 3.112, 17.071], [4.624, 0.432, 22.518], [2.649, 0.034, 13.054], [5.252, 2.953, 15.131], [8.272, 7.007, 18.751], [2.754, 4.703, 13.173], [6.374, 8.456, 20.754], [8.127, 2.877, 22.557], [6.374, 0.484, 20.56], [6.372, 6.974, 22.133], [1.217, 9.825, 18.941], [6.49, 0.447, 18.382], [6.68, 9.864, 16.704], [4.623, 4.314, 21.025], [2.872, 8.453, 20.751], [8.027, 4.462, 18.816], [9.874, 0.479, 20.561], [0.789, 7.028, 18.361], [8.121, 5.68, 22.497], [2.707, 2.877, 15.777], [1.328, 3.315, 17.218], [6.366, 7.335, 17.15], [4.662, -0.377, 18.865], [4.623, 2.875, 22.558], [8.148, 8.383, 17.179], [2.84, 0.379, 18.249], [6.53, 5.858, 18.424], [9.914, 3.957, 17.013], [4.778, 8.505, 16.155], [4.073, 8.763, 12.75], [8.905, 0.137, 14.733], [3.703, 1.336, 14.579], [8.321, 2.348, 15.263], [5.34, 0.037, 13.396], [9.078, 6.422, 16.473], [6.489, 4.551, 16.711], [7.618, 1.293, 12.865]]}, "run_times": ["melt and quench of 2 cells with the learned potential PET-MAD, 64 runs (154 atoms): 2,004 to 4,438 s each on 4 vCPUs (AMD EPYC, Intel Xeon).", "r²SCAN relaxation, 128 runs (154 atoms): 98 to 738 s each on 16 vCPUs (AMD EPYC, Intel Xeon).", "HSE06 single point, 4 runs (154 atoms): 364 to 607 s each on 16 vCPUs (AMD EPYC)."]}